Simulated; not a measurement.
{"formula": "La3AsTe2", "space_group": "Immm", "property": "plasma frequency and Fermi velocity", "method": {"name": "r²SCAN+rVV10", "program": "The DFT code and BoltzTraP2 26.3.1", "known_error": "In our tests on 28 metals, its plasma frequencies missed the measured ones by 13% in the median and were mostly too high, most of all in the magnets Fe and FeSn, at 1.7 and 2.6 times the measured."}, "notes": ["BoltzTraP2 interpolated the bands from 1178 irreducible k-points. The sums over the Fermi surface are at 300 K, without spin–orbit coupling. The plasma frequency is Drude's, unscreened. All electrons are taken to have one mean free path λ, which isn't calculated. Correlations that make electrons heavier are left out."], "caution": "The crystal's structure or ground state is in some doubt; see the notes after the results.", "structure": {"cell": {"a": 4.447, "b": 6.362, "c": 13.688}, "sites": [["La", "2a", 0, 0, 0], ["La", "4i", 0, 0, 0.3503], ["As", "2d", 0.5, 0, 0.5], ["Te", "4j", 0.5, 0, 0.1721]], "relaxed_in": "r²SCAN+rVV10", "starting_structure": "a calculated one from the Alexandria database"}, "values": {"plasma_frequency_eV": 4.01, "rms_fermi_velocity_1e5_m_per_s": 6.36, "resistivity_times_mean_free_path_1e-16_ohm_m2": 20.0, "lowest_plasma_frequency_eV": 3.43, "highest_plasma_frequency_eV": 4.49, "resistivity_times_mean_free_path_along_best_axis_1e-16_ohm_m2": 16.6, "resistivity_times_mean_free_path_along_worst_axis_1e-16_ohm_m2": 25.5}, "ground_state": {"method": "r²SCAN+rVV10", "program": "dft", "energy_above_hull_meV_per_atom": 14, "magnetic_order": "none"}, "notes_on_the_results": {"notes": ["The plasma frequency is 4.49 eV along b, 4.03 along a and 3.43 along c, with a root mean square of 4.01. On their own k-mesh, these sums have 0.49 states per eV and atom at the Fermi level.", "The resistivity times λ is 16.6 × 10⁻¹⁶ Ω m² along b, 19.7 along a and 25.5 along c, with a harmonic mean of 20.0.", "The remaining notes are on the crystal's structure and ground state.", "The crystal lies 14 meV per atom above another structure of this formula, one from Alexandria in space group C2/m."]}, "run_times": {"this_property": ["r²SCAN+rVV10 single point with band energies (6 atoms, 240 k-points, bands at 77 k-points): 19 s on 4 vCPUs (AMD EPYC).", "r²SCAN+rVV10 single point with band energies, 6 runs (6 atoms, 240 k-points): from 8 s (bands at 192 k-points) to 26 s (bands at 1,178 k-points) on 16 vCPUs (AMD EPYC), summing to 92 s.", "BoltzTraP2, band interpolation and Boltzmann transport, 4 runs (6 atoms, 4 bands): from 4 s (77 irreducible k-points) to 14 s (1,178 irreducible k-points) on 4 vCPUs (AMD EPYC), summing to 30 s.", "Together these used 28 vCPU-minutes."]}}